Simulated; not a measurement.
{"formula": "TiNi6Pd", "space_group": "P4/mmm", "property": "magnetic ground state among collinear orders", "method": {"name": "r²SCAN", "program": "dft", "known_error": "On metals of V to Ni other than oxides and halides in our tests, it told rightly whether a magnet has a net moment or is an antiferromagnet in 82 of 96, made strong magnets' net moments 14% too large on average, and gave moments to 13 of 22 that have no magnetic order. Its competing phases and elements may have used any of our builds. Put on one zero, their energies agreed within 0.13 meV per atom in nine of ten, but about one magnetic run in fifty ended in another state."}, "notes": ["The moments are spins alone, and a site's is that within a sphere whose radius is about 0.4 of its atom's shortest bond.", "A label such as Ni1 counts that element's sites, in the structure's order.", "Moments that are too large can reverse the polarisation's sign, as they do in iron.", "In our tests r²SCAN made most magnetic metals' net moments too large, a few by over half. A weak moment can be several times too large, and even a large one may not be real."], "caution": "Some of these results are doubtful; see the notes after them.", "values": {"magnetic_order": "ferrimagnetic", "kind_of_order_is_decided_in_this_method": true, "net_moment_μB_per_formula_unit": 1.96, "magnetisation_T": 0.25, "site_moments_μB": {"Ti": -0.22, "Ni1": 0.38, "Ni2": 0.4, "Pd": 0.12}, "spin_polarisation_at_fermi_level_percent": -65, "list_of_orders": [{"order": "the ground state's order (spins opposed in none of the Ni2–Ni2 pairs at 2.51 Å, all of the Ni2–Ti pairs at 2.52 Å, none of the Ni2–Ni2 pairs at 3.55 Å and none at 3.58 Å)", "energy_meV_per_magnetic_atom": 0}, {"order": "spins opposed in none of the Ni2–Ni2 pairs at 2.51 Å, none at 3.55 Å and all at 3.58 Å (no moment on Ti and 0.3 μB on only 2/3 of the Ni)", "energy_meV_per_magnetic_atom": 14.0}, {"order": "spins opposed in all of the Ni2–Ni2 pairs at 3.55 Å and none at 3.58 Å (no moment on Ti and 0.3 μB on only 2/3 of the Ni)", "energy_meV_per_magnetic_atom": 14.3}]}, "structure": {"cell": {"a": 5.084, "c": 3.578}, "sites": [["Ti", "1a", 0, 0, 0], ["Ni", "2f", 0, 0.5, 0], ["Ni", "4k", 0.2468, 0.2468, 0.5], ["Pd", "1c", 0.5, 0.5, 0]], "relaxed_in": "r²SCAN", "starting_structure": "a calculated one from the Alexandria database"}, "ground_state": {"method": "r²SCAN", "program": "dft", "energy_above_hull_meV_per_atom": 100}, "notes_on_the_results": {"notes": ["By their coarse meshes of k-points, the list's energies can be several meV off.", "The polarisation is averaged over about 0.1 eV, and is negative since it favours the minority spin.", "Spins are opposed in all of the Ni2–Ti pairs at 2.52 Å and in none of the Ni1–Ni2 pairs at 2.54 Å. DFT often gives a metal weak moments that the real one lacks, so this one's may not be real.", "This is the lowest state found from 29 collinear starts. The list's distances and energies, per Ti or Ni atom, are from rougher runs with fewer k-points, on the structure relaxed from parallel spins. Some spins of a parallel start turned over by themselves, so there is no relaxed parallel state to compare with. The list leaves out further states, from +17.8 up."]}}